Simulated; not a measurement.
{"formula": "FeOCl", "space_group": "Pmmn", "property": "an insulator's band gap by Slater's half-occupation idea, a semilocal stand-in for GW", "method": {"name": "the DFT-1/2 method, starting from the crystal as relaxed in r²SCAN+U+rVV10 (U = 2.5 eV on Fe)", "program": "VASP 6.6.1; Quantum ESPRESSO 7.5 for the free atoms' tabulated potentials", "run_in": "PBEsol-1/2", "in_general": "Ferreira, Marques and Teles's method (2008) adds to PBEsol the change in an atom's potential on losing half an electron, cut off to give the widest gap. It is self-consistent, without spin–orbit coupling. Against Tran and Blaha's measured gaps (2017), ours average 0.3 eV too wide for 32 semiconductors (at worst 1.0), and too narrow for five wide-gap oxides (0.5), seven wide-gap halides (1.0), and copper(I) oxide and halides (0.9). Quantum ESPRESSO's atomic code gives that change in the potential, and VASP the levels. Our own scripts trim the change, add it to the PAW data, choose the shells and radii, and find the band edges.", "caveats": ["The method is poor for magnets. In our tests the gaps of Fe₂O₃, MnO and NiO lay 0.6, 1.6 and 3.3 eV under the measured ones, Cr₂O₃'s wasn't widened, and CoO's and EuO's stayed closed. Both spins have the same correction here, but Doumont, Tran and Blaha (2019) did little better on the first five with one that depends on the spin. It can also err the other way: ferromagnetic GdN got a least direct gap of 1.9 eV, for a measured optical gap of 0.9 (Trodahl et al., 2007).", "Its base functional and its rule for d shells were kept here partly because the alternatives overshot measured gaps further, and this crystal may have been among those compared."]}, "notes": ["The method is poor for magnets. In our tests the gaps of Fe₂O₃, MnO and NiO lay 0.6, 1.6 and 3.3 eV under the measured ones, Cr₂O₃'s wasn't widened, and CoO's and EuO's stayed closed. Both spins have the same correction here, but Doumont, Tran and Blaha (2019) did little better on the first five with one that depends on the spin. It can also err the other way: ferromagnetic GdN got a least direct gap of 1.9 eV, for a measured optical gap of 0.9 (Trodahl et al., 2007)."], "caution": "Some of these results are doubtful; see the notes after them.", "structure": {"origin_choice": 2, "cell": {"a": 3.297, "b": 3.779, "c": 7.9}, "sites": [["Fe", "2a", 0.25, 0.25, 0.1155], ["O", "2b", 0.25, 0.75, 0.048], ["Cl", "2b", 0.25, 0.75, 0.668]], "relaxed_in": "r²SCAN+U+rVV10 (U = 2.5 eV on Fe)", "starting_structure": "a measured one from the Crystallography Open Database"}, "values": {"band_gap_in_PBEsol-1/2_in_eV": 1.29, "excess_of_the_least_direct_gap_over_the_band_gap_in_PBEsol-1/2_in_eV": 0}, "notes_on_the_results": {"notes": ["Band gap in PBEsol-1/2, by VASP, on the structure and in the magnetic order that r²SCAN+U+rVV10 gave: 1.29 eV, direct. That is in the zone of the magnetic cell, which is twice as large as the crystal's primitive cell and folds its bands.", "In plain PBEsol, the valence top's projection on the atoms' orbitals is 43% Fe d, 41% Cl p and 16% O p. O 2p came to hold a quarter of it once another shell had been corrected. Half an electron was taken from each of Cl 3p and O 2p.", "The radii were scanned on a coarser k-mesh, where plain PBEsol gives a gap of 0.31 eV. With Cl 3p's potential cut off at 1.58, 1.85 and 2.16 Å, the gap is 1.22, 1.29 and 1.19 eV, against 0.58 without it, so 1.82 Å was taken, at the peak of a curve through those. With O 2p's potential cut off at 1.25, 1.47 and 1.72 Å, the gap is 1.26, 1.29 and 1.24 eV, against 0.53 without it, so 1.44 Å was taken, at the peak of a curve through those. With Fe 3d's potential cut off at 0.48, 0.56 and 0.66 Å, the gap is 1.22, 1.17 and 1.08 eV, against 1.29 without it, so it was left out.", "With the correction, the projection is 50% Fe d, 30% Cl p and 19% O p at the valence top, and 94% Fe d at the conduction bottom. Both edges have much Fe d in them. The correction lowers all of a shell's orbitals alike, so the method is unreliable for such a gap.", "Band gap in r²SCAN+U+rVV10 itself, by our DFT code in the ground state: 2.14 eV, indirect.", "Moments within atomic spheres in PBEsol-1/2: Fe 3.88 μB (r²SCAN+U+rVV10 has 3.89), O 0.13 μB (r²SCAN+U+rVV10 has 0.18), Cl 0.16 μB (r²SCAN+U+rVV10 has 0.18)."], "on_the_method": {"caveats": ["With the correction, the projection is 50% Fe d, 30% Cl p and 19% O p at the valence top, and 94% Fe d at the conduction bottom. Both edges have much Fe d in them. The correction lowers all of a shell's orbitals alike, so the method is unreliable for such a gap."]}}, "run_times": {"this_calculation": ["VASP, PBEsol-1/2 ground state and band-edge search, with the coarser runs that choose the correction (12 atoms, 63 k-points, spin-polarised): 50 min on 16 vCPUs (AMD EPYC)."]}}